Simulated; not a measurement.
{"formula": "Ta2CS2", "space_group": "P-3m1", "property": "Seebeck coefficient against doping and temperature", "of": {"carriers": "holes"}, "method": {"name": "Boltzmann equation at a constant relaxation time, on r²SCAN's bands with spin–orbit coupling and without rVV10", "program": "The DFT code and BoltzTraP2 26.3.1", "known_error": "In our tests on six undoped semimetals at 300 K, it had the wrong sign in four, and missed the measured coefficients by 9 to 177 μV/K. In later tests with the DFT code on ScAs and WSi₂, whose bands overlap by over 1 eV, it had the right signs, and missed their small coefficients by up to 7 μV/K. Our only test on a doped crystal whose bands overlap by over 0.1 eV in r²SCAN was Cu₃SbSe₄, which is really a semiconductor, and there it missed measured coefficients by up to 340 μV/K."}, "notes": ["Each mass is that of one parabolic band with as many holes and the same conductivity or Seebeck coefficient. Those are of the holes alone, and count the undoped crystal's own among them.", "While one sign of carrier conducts, the coefficient depends on how the relaxation time changes with energy, and not on its length. The second set of values has scattering in proportion to the density of states, which in doped crystals missed measurements by more, nearly always falling short, and sometimes had the wrong sign. Among undoped semimetals it had the measured sign in CoSi, NbP, NbAs, TaAs and ScAs, but on r²SCAN's bands not in Fe₂VAl.", "Doping only moves the Fermi level in the static crystal's bands, which is crude at 10²¹ per cm³. Phonon drag and polarons are left out, and whether the crystal can be so doped or so heated isn't calculated."], "caution": "Some of these results are doubtful; see the notes after them.", "structure": {"cell": {"a": 3.275, "c": 8.623}, "sites": [["Ta", "2d", "1/3", "2/3", 0.1369], ["C", "1a", 0, 0, 0], ["S", "2d", "1/3", "2/3", 0.6769]], "relaxed_in": "r²SCAN+rVV10", "starting_structure": "a calculated one from the Materials Project"}, "values": {"seebeck_coefficient_microvolt_per_K": null}, "ground_state": {"method": "r²SCAN+rVV10", "program": "dft", "energy_above_hull_meV_per_atom": 14, "magnetic_order": "none"}, "notes_on_the_results": {"notes": ["The interpolation misses further points by about 12 meV and puts a band edge 50 meV beyond every calculated level, which is more than our check allows. So the figures are only a guide, and aren't counted as this crystal's values.", "The undoped crystal's own electrons and holes change the coefficient by 10 μV/K or more up to 10²¹ per cm³ at 300 K, up to 10²¹ at 600 K and up to 10²¹ at 900 K, and the second set's often at heavier doping and lower temperature too. Those values, of which some even have their sign reversed, hang on the overlap, and on giving electrons and holes the same relaxation time. r²SCAN can close a real gap.", "The bands have an overlap of 1.28 eV, against an overlap of 1.44 eV without spin–orbit coupling. A narrow gap or an overlap can change much with the method, and these results with it.", "Within 0.3 eV of their top, the valence bands have maxima at H (2 valleys). Valleys with a barrier of under 15 meV between them count as one.", "BoltzTraP2 interpolated the bands from 574 k-points that symmetry leaves distinct, and misses further points in and around the overlap by about 12 meV.", "If the real crystal has a gap, even HSE06 may leave it too narrow or closed, since the structure was relaxed without one, which can move the bonds that set it.", "The undoped values hang on the overlap, and the coefficient above all on the assumption that electrons and holes have the same relaxation time. At 300 K the two sets disagree even in its sign, so the bands alone don't settle it.", "The values without an axis are for grains of all orientations side by side. It can conduct under 5% as well along c as it does at best, so the coefficient there is of little use, and a few carriers of the other sign can set it.", "No doping that was calculated gives the coefficient the carriers' own sign, so they have no power factor.", "The remaining notes are on the crystal's structure and ground state.", "The crystal lies 14 meV per atom above another structure of this formula, one from our own calculations in space group P3m1."]}, "run_times": {"this_property": ["r²SCAN single point, 2 runs (5 atoms): 5 s (144 k-points) and 10 s (1,125 k-points) on 4 vCPUs (AMD EPYC).", "r²SCAN single point with band energies (5 atoms, 576 k-points, bands at 323 k-points): 12 s on 4 vCPUs (AMD EPYC).", "r²SCAN+SOC single point with band energies, 3 runs (5 atoms, 845 k-points): from 12 s (bands at 68 k-points) to 18 s (bands at 288 k-points) on 16 vCPUs (AMD EPYC), summing to 42 s.", "BoltzTraP2, band interpolation and Boltzmann transport (5 atoms, 8 bands, 574 irreducible k-points): 12 s on 4 vCPUs (Intel Xeon).", "BoltzTraP2, band interpolation and search for valleys (5 atoms, 8 bands, 574 irreducible k-points): 8 s on 4 vCPUs (Intel Xeon).", "Together these used 14 vCPU-minutes."]}}